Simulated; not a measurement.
{"molecule": "Rh(O)H", "what": "How hydridooxorhodium ionises, takes up an electron and breaks into ions, in the gas", "formula": "HORh", "about": "Each species is calculated as one molecule in vacuum, in its lowest form found. Molecules are chosen to fill series, and some have never been made.", "series": ["The ions of M(O)H, in the gas", "The ions of Rh(O)X, in the gas", "The ions of Rh(O)Hₙ, in the gas", "Ions by the loss of O from M(O)H, in the gas", "Ions by the loss of O from Rh(O)X, in the gas", "Ions by the loss of O from Rh(O)Hₙ, in the gas", "Ions by the loss of H from M(O)H, in the gas", "Ions by the loss of X from Rh(O)X, in the gas"], "method": {"program": "PySCF 2.15.1, with density fitting. Our own code converges most of its orbitals, by direct minimisation, moves the atoms, and does some of its sums in a faster order.", "structures": "Relaxed in ωB97X-D3(BJ) and def2-TZVP (def2-SVP on C and H past 12 atoms), with core potentials beyond Kr, and with diffuse s and p functions for an anion. Differences of its forces gave the harmonic vibrations. Hirshfeld's charges and spins rest on spherical, spin-restricted Hartree–Fock atoms in their ground configurations, with fractional fillings.", "search": "A neutral's shapes, conformers and spins were searched with the learned potential OrbMol-v2, and then with DFT. Each ion was relaxed in its likely spins, first in def2-SVP, from the neutral's structure, from forms that the potential proposed and, with up to 8 atoms, from stretched and bent ones. It's the lowest form that any start reached, even if its bonds changed. Other isomers weren't searched for, and may lie lower.", "energies": "Differences of single points on those structures, with all electrons and scalar relativity (X2C), in x2c-TZVPPall with diffuse s, p and d functions (on H, x2c-TZVPall with a diffuse s). Each electronic state is the lowest found in ωB97X-D3(BJ), and the other methods start from it. Open shells are unrestricted, and so is a singlet where that was found to lower it. The main method is ωB97M-V, whose VV10 term is added after convergence, and B2GP-PLYP is a double hybrid. Each species has the spin that is lowest in ωB97M-V, unless all three other functionals put another lower. PBE0, and r²SCAN more so, tend to spread a hole or an extra electron too widely, which makes such ions too stable. An anion counts only if it holds its electron, in ωB97M-V and at its own structure, since the energy of one that doesn't depends on the basis.", "CCSD(T)": "On BHandHLYP's determinant of the same state, in x2c-QZVPPall with diffuse s to f functions (on H, x2c-TZVPPall with diffuse s and p). The empty orbitals are cut to the natural ones with fillings over about 10⁻⁴, and MP2 adds the rest. The valence is correlated, with the outer core of groups 1 to 12 and the filled d shell of groups 13 and 14. It isn't extrapolated to a complete basis.", "shared_terms": "Every method's value includes the same spin–orbit shift, from two-component X2C with Boettger's screening, in a split-valence basis, with 30% exact and 70% non-collinear Slater exchange, whose spin part is scaled where a transition metal's spin would otherwise change. In tests that scaling itself lowered a state by up to 0.14 eV (2% of an ionisation energy), and which states had it isn't recorded. The shift can also miss much of a degenerate level's lowering, which matters most in small radicals of heavy metals. Adiabatic values and thresholds are for 0 K, with the same unscaled zero-point energies. Vertical ones have none. An affinity is positive where the anion lies below the neutral."}, "checks_against_measurements": ["On 24 measured vertical ionisation energies of transition metals' compounds (d⁰ and d¹⁰ halides and oxides, metallocenes and two carbonyls), ωB97M-V is off by a mean of 0.22 eV (2.3%), which passes the limit of 5% that was set beforehand, as do its trends. It had no case like this one, so this counts as unchecked.", "On 23 measured adiabatic ionisation energies of transition metals' compounds (small oxides, carbonyls, Cp compounds and three monofluorides), ωB97M-V is off by a mean of 0.22 eV (2.9%), which passes the limit of 5% that was set beforehand, as do its trends. It had no case like this one, so this counts as unchecked.", "On 36 measured adiabatic electron affinities of transition metals' compounds (mostly oxides and carbonyls, with only two halides), ωB97M-V is off by a mean of 0.20 eV (9.8%), which passes the limit of 12% that was set beforehand, as do its trends. It had no case like this one, so this counts as unchecked.", "On 14 measured vertical detachment energies (two thirds of them of metal halides' closed-shell anions), ωB97M-V is off by a mean of 0.13 eV (2.7%), but that is too few to judge. It gave no value for 1 more. Its mean signed error is -2.0%, and its largest is 0.22 eV. Its differences between related molecules are 17% off, and 5 of the 5 that are clearly not zero have the right sign. The other methods' mean errors are PBE0-D3(BJ) 11.1% on 14, r²SCAN-D4 15.0% on 14, B2GP-PLYP-D3(BJ) 5.4% on 14, CCSD(T) 1.2% on 14.", "On 16 measured thresholds of dissociative ionisation (of halomethanes, three hydrides and three carbonyls), ωB97M-V is off by a mean of 0.25 eV (2.1%), which passes the limit of 3% that was set beforehand, as do its trends. It had no case like this one, so this counts as unchecked.", "Vertical affinities and the other thresholds have no check of their own."], "check_of_the_search": "120 of these molecules, of up to 25 atoms, were drawn at random and calculated again from other starts, with twice the search. Of 63 main-group ones, 59 kept their ionisation energies and adiabatic affinity within 0.05 eV (about 0.5% of an ionisation energy), and in 1 a value changed by over 0.2 eV or only one search found the ion. Of 57 with a transition metal, 54 kept their ionisation energies and adiabatic affinity within 0.05 eV (about 0.5% of an ionisation energy), and in none a value changed by over 0.2 eV or only one search found the ion.", "check_in_a_second_code": "Psi4 1.11 repeated ωB97M-V's single points for 56 small molecules drawn at random, from its own first guess and with no search for the electronic state. Of 99 adiabatic ionisation energies and affinities, 88 agree within 0.02 eV (about 0.2% of an ionisation energy, or 1% of an affinity), and 9 differ by over 0.1 eV. In 8 of those Psi4's total energies are the higher, as they would be if it stopped in a higher state. The median difference is 0.3 meV. ", "doubts": ["Some of these results are doubtful; see the notes after them."], "ionisation": {"vertical_ionisation_energy": {"eV": {"ωB97M-V": 9.3, "PBE0-D3(BJ)": 9.23, "r²SCAN-D4": 9.17, "B2GP-PLYP-D3(BJ)": 9.58, "CCSD(T)": 9.29}, "agreement": "They agree on its sign, and span 0.41 eV (4% of ωB97M-V's).", "of_which_eV": {"spin–orbit": 0.0}}, "adiabatic_ionisation_energy": {"eV": {"ωB97M-V": 9.11, "PBE0-D3(BJ)": 9.06, "r²SCAN-D4": 9.03, "B2GP-PLYP-D3(BJ)": 9.46, "CCSD(T)": 9.13}, "agreement": "They agree on its sign, and span 0.43 eV (5% of ωB97M-V's).", "of_which_eV": {"zero-point": 0.02, "spin–orbit": 0.0}}, "the_ion's_relaxation_from_the_neutral's_structure_in_ωB97M-V_eV": -0.2, "the_orbital_that_is_emptied_in_ωB97M-V": {"percent_on": {"Rh 4d": 64, "O 2p": 14, "H 1s": 12, "Rh 5s": 8}, "rms_radius_Å": 1.3, "without_that_electron_it_is_a": "quartet"}}, "attachment": {"vertical_electron_affinity": {"eV": {"ωB97M-V": 1.64, "PBE0-D3(BJ)": 1.58, "r²SCAN-D4": 1.64, "B2GP-PLYP-D3(BJ)": 1.63, "CCSD(T)": 1.74}, "agreement": "They agree on its sign, and span 0.16 eV (10% of ωB97M-V's).", "of_which_eV": {"spin–orbit": 0.02}}, "adiabatic_electron_affinity": {"eV": {"ωB97M-V": 1.75, "PBE0-D3(BJ)": 1.68, "r²SCAN-D4": 1.75, "B2GP-PLYP-D3(BJ)": 1.72, "CCSD(T)": 1.88}, "agreement": "They agree on its sign, and span 0.20 eV (11% of ωB97M-V's).", "of_which_eV": {"zero-point": 0.01, "spin–orbit": 0.03}}, "anion's_vertical_detachment_energy": {"eV": {"ωB97M-V": 1.82, "PBE0-D3(BJ)": 1.76, "r²SCAN-D4": 1.82, "B2GP-PLYP-D3(BJ)": 2.25, "CCSD(T)": 1.94}, "agreement": "They agree on its sign, and span 0.49 eV (27% of ωB97M-V's).", "of_which_eV": {"spin–orbit": 0.02}}, "the_ion's_relaxation_from_the_neutral's_structure_in_ωB97M-V_eV": -0.1, "the_extra_electron's_orbital_in_the_relaxed_anion_in_ωB97M-V": {"percent_on": {"Rh 4d": 41, "Rh 5s": 32, "O 2p": 23}, "rms_radius_Å": 1.6, "without_that_electron_it_is_a": "triplet"}}, "breaking": {"a_threshold_is": "The least energy that an electron has to bring, for two parts at rest in their lowest forms. An ion can appear later than that, since no barrier or rate of breaking is calculated, and attachment happens only at the molecule's resonances, which aren't calculated either. A negative threshold means that the step gives out energy. To break a bond into neutrals or an ion pair, an electron usually has to excite the molecule first, which can take several eV more than the energy given. Only the breaks that are listed were calculated, and another, such as one within a ligand or the loss of H2 or HX, may need less.", "breaks": [{"parts": [{"species": "RhH", "name": "rhodium monohydride", "spins": {"RhH": "triplet", "RhH⁺": "doublet", "RhH⁻": "doublet"}, "in_ωB97M-V_eV": {"adiabatic ionisation energy": 8.26, "adiabatic electron affinity": 0.78}}, {"species": "O", "name": "oxygen atom", "spins": {"O": "triplet", "O⁺": "quartet", "O⁻": "doublet"}, "in_ωB97M-V_eV": {"adiabatic ionisation energy": 13.79, "adiabatic electron affinity": 1.47}}], "thresholds": [{"bond dissociation energy at 0 K": "Rh(O)H → RhH + O", "eV": {"ωB97M-V": 3.51, "PBE0-D3(BJ)": 3.61, "r²SCAN-D4": 4.16, "B2GP-PLYP-D3(BJ)": 3.98, "CCSD(T)": 3.83}, "agreement": "They agree on its sign, and span 0.65 eV (19% of ωB97M-V's).", "of_which_eV": {"zero-point": -0.1, "spin–orbit": -0.05}}, {"dissociative ionisation": "e⁻ + Rh(O)H → RhH⁺ + O + 2 e⁻", "eV": {"ωB97M-V": 11.77, "PBE0-D3(BJ)": 12.15, "r²SCAN-D4": 12.85, "B2GP-PLYP-D3(BJ)": 12.45, "CCSD(T)": 12.22}, "agreement": "They agree on its sign, and span 1.08 eV (9% of ωB97M-V's).", "of_which_eV": {"zero-point": -0.07, "spin–orbit": -0.06}, "dissociation_energy_of_Rh(O)H⁺_into_these_in_ωB97M-V_eV": 2.66}, {"dissociative ionisation": "e⁻ + Rh(O)H → RhH + O⁺ + 2 e⁻", "eV": {"ωB97M-V": 17.3, "PBE0-D3(BJ)": 17.44, "r²SCAN-D4": 17.85, "B2GP-PLYP-D3(BJ)": 17.63, "CCSD(T)": 17.33}, "agreement": "They agree on its sign, and span 0.55 eV (3% of ωB97M-V's).", "of_which_eV": {"zero-point": -0.1, "spin–orbit": -0.05}, "dissociation_energy_of_Rh(O)H⁺_into_these_in_ωB97M-V_eV": 8.18}, {"dissociative attachment": "e⁻ + Rh(O)H → RhH⁻ + O", "eV": {"ωB97M-V": 2.73, "PBE0-D3(BJ)": 2.81, "r²SCAN-D4": 3.25, "B2GP-PLYP-D3(BJ)": 3.36, "CCSD(T)": 2.88}, "agreement": "They agree on its sign, and span 0.63 eV (23% of ωB97M-V's).", "of_which_eV": {"zero-point": -0.1, "spin–orbit": -0.06}, "dissociation_energy_of_Rh(O)H⁻_into_these_in_ωB97M-V_eV": 4.48}, {"dissociative attachment": "e⁻ + Rh(O)H → RhH + O⁻", "eV": {"ωB97M-V": 2.04, "PBE0-D3(BJ)": 2.24, "r²SCAN-D4": 2.67, "B2GP-PLYP-D3(BJ)": 2.6, "CCSD(T)": 2.43}, "agreement": "They agree on its sign, and span 0.63 eV (31% of ωB97M-V's).", "of_which_eV": {"zero-point": -0.1, "spin–orbit": -0.05}, "dissociation_energy_of_Rh(O)H⁻_into_these_in_ωB97M-V_eV": 3.8}, {"ion pair": "e⁻ + Rh(O)H → RhH⁺ + O⁻ + e⁻", "eV": {"ωB97M-V": 10.31, "PBE0-D3(BJ)": 10.78, "r²SCAN-D4": 11.36, "B2GP-PLYP-D3(BJ)": 11.08, "CCSD(T)": 10.82}, "agreement": "They agree on its sign, and span 1.05 eV (10% of ωB97M-V's).", "of_which_eV": {"zero-point": -0.07, "spin–orbit": -0.06}}]}, {"parts": [{"species": "RhO", "name": "rhodium monoxide", "spins": {"RhO": "quartet", "RhO⁺": "triplet", "RhO⁻": "triplet"}, "in_ωB97M-V_eV": {"adiabatic ionisation energy": 8.6, "adiabatic electron affinity": 1.2}}, {"species": "H", "name": "hydrogen atom", "spins": {"H": "doublet", "H⁺": "singlet", "H⁻": "singlet"}, "in_ωB97M-V_eV": {"adiabatic ionisation energy": 13.45, "adiabatic electron affinity": 0.76}}], "thresholds": [{"bond dissociation energy at 0 K": "Rh(O)H → RhO + H", "eV": {"ωB97M-V": 2.45, "PBE0-D3(BJ)": 2.44, "r²SCAN-D4": 2.7, "B2GP-PLYP-D3(BJ)": 2.48, "CCSD(T)": 2.6}, "agreement": "They agree on its sign, and span 0.26 eV (11% of ωB97M-V's).", "of_which_eV": {"zero-point": -0.17, "spin–orbit": 0.0}}, {"dissociative ionisation": "e⁻ + Rh(O)H → RhO⁺ + H + 2 e⁻", "eV": {"ωB97M-V": 11.05, "PBE0-D3(BJ)": 11.18, "r²SCAN-D4": 11.54, "B2GP-PLYP-D3(BJ)": 11.16, "CCSD(T)": 11.24}, "agreement": "They agree on its sign, and span 0.49 eV (4% of ωB97M-V's).", "of_which_eV": {"zero-point": -0.15, "spin–orbit": -0.01}, "dissociation_energy_of_Rh(O)H⁺_into_these_in_ωB97M-V_eV": 1.94}, {"dissociative ionisation": "e⁻ + Rh(O)H → RhO + H⁺ + 2 e⁻", "eV": {"ωB97M-V": 15.9, "PBE0-D3(BJ)": 16.08, "r²SCAN-D4": 16.31, "B2GP-PLYP-D3(BJ)": 16.05, "CCSD(T)": 16.2}, "agreement": "They agree on its sign, and span 0.41 eV (3% of ωB97M-V's).", "of_which_eV": {"zero-point": -0.17, "spin–orbit": 0.0}, "dissociation_energy_of_Rh(O)H⁺_into_these_in_ωB97M-V_eV": 6.79}, {"dissociative attachment": "e⁻ + Rh(O)H → RhO⁻ + H", "eV": {"ωB97M-V": 1.25, "PBE0-D3(BJ)": 1.13, "r²SCAN-D4": 1.17, "B2GP-PLYP-D3(BJ)": 1.03, "CCSD(T)": 1.04}, "agreement": "They agree on its sign, and span 0.22 eV (18% of ωB97M-V's).", "of_which_eV": {"zero-point": -0.17, "spin–orbit": -0.01}, "dissociation_energy_of_Rh(O)H⁻_into_these_in_ωB97M-V_eV": 3.01}, {"dissociative attachment": "e⁻ + Rh(O)H → RhO + H⁻", "eV": {"ωB97M-V": 1.69, "PBE0-D3(BJ)": 1.86, "r²SCAN-D4": 2.02, "B2GP-PLYP-D3(BJ)": 1.97, "CCSD(T)": 1.87}, "agreement": "They agree on its sign, and span 0.33 eV (20% of ωB97M-V's).", "of_which_eV": {"zero-point": -0.17, "spin–orbit": 0.0}, "dissociation_energy_of_Rh(O)H⁻_into_these_in_ωB97M-V_eV": 3.44}, {"ion pair": "e⁻ + Rh(O)H → RhO⁺ + H⁻ + e⁻", "eV": {"ωB97M-V": 10.29, "PBE0-D3(BJ)": 10.6, "r²SCAN-D4": 10.86, "B2GP-PLYP-D3(BJ)": 10.65, "CCSD(T)": 10.52}, "agreement": "They agree on its sign, and span 0.57 eV (6% of ωB97M-V's).", "of_which_eV": {"zero-point": -0.15, "spin–orbit": -0.01}}]}], "notes": ["In ωB97M-V the lowest dissociative ionisation here is e⁻ + Rh(O)H → RhO⁺ + H + 2 e⁻, at 11.05 eV. It's the lowest in the other methods too.", "In ωB97M-V the lowest dissociative attachment here is e⁻ + Rh(O)H → RhO⁻ + H, at 1.25 eV. It's the lowest in the other methods too."]}, "structures": [{"species": "Rh(O)H", "spin": "triplet", "⟨S²⟩_in_ωB97M-V": 2.02, "spins_relaxed": ["singlet", "triplet", "quintet"], "electronic_energies_of_other_low_spins_over_this_one_eV": {"singlet": {"ωB97M-V": 0.28, "PBE0-D3(BJ)": 0.27, "r²SCAN-D4": 0.25, "B2GP-PLYP-D3(BJ)": 0.22, "note": "This is a mixture of spins (⟨S²⟩ is 1.00 in ωB97M-V), so the pure singlet's gap may differ much. It's probably about twice as large."}}, "starts_relaxed": {"by the learned potential": 30, "by DFT": 15}, "in_ωB97X-D3(BJ)": {"parts": [{"part": "Rh", "count": 1, "Hirshfeld_charge_e": 0.38, "Hirshfeld_spin": 1.28}, {"part": "O", "count": 1, "distances_Å": {"Rh–O": 1.671}, "Hirshfeld_charge_e": -0.29, "Hirshfeld_spin": 0.74}, {"part": "H", "count": 1, "distances_Å": {"Rh–H": 1.566}, "Hirshfeld_charge_e": -0.09, "Hirshfeld_spin": -0.02}], "angles_degrees": {"H–Rh–O": [104]}, "zero_point_energy_eV": 0.219, "harmonic_wavenumbers_cm⁻¹": "515 944 2073", "atoms_Å": "Rh 0.000 0.000 0.000; O -0.562 -0.013 1.574; H 0.620 -1.424 -0.205"}}, {"species": "Rh(O)H⁺", "spin": "quartet", "⟨S²⟩_in_ωB97M-V": 3.77, "spins_relaxed": ["doublet", "quartet", "sextet"], "electronic_energies_of_other_low_spins_over_this_one_eV": {"doublet": {"ωB97M-V": 0.34, "PBE0-D3(BJ)": 0.33, "r²SCAN-D4": 0.34, "B2GP-PLYP-D3(BJ)": 0.43, "note": "This is a mixture of spins (⟨S²⟩ is 1.73 in ωB97M-V), so the pure doublet's gap may differ much."}}, "starts_relaxed": {"by the learned potential": 44, "by DFT": 17}, "in_ωB97X-D3(BJ)": {"parts": [{"part": "Rh", "count": 1, "Hirshfeld_charge_e": 0.96, "Hirshfeld_spin": 1.74}, {"part": "O", "count": 1, "distances_Å": {"Rh–O": 1.7}, "Hirshfeld_charge_e": -0.02, "Hirshfeld_spin": 1.24}, {"part": "H", "count": 1, "distances_Å": {"Rh–H": 1.521}, "Hirshfeld_charge_e": 0.06, "Hirshfeld_spin": 0.03}], "angles_degrees": {"H–Rh–O": [88]}, "zero_point_energy_eV": 0.238, "harmonic_wavenumbers_cm⁻¹": "754 845 2238", "atoms_Å": "Rh 0.000 0.000 0.000; O -1.247 -1.132 0.230; H 0.142 0.081 1.513"}}, {"species": "Rh(O)H⁻", "spin": "doublet", "⟨S²⟩_in_ωB97M-V": 0.76, "spins_relaxed": ["doublet", "quartet", "sextet"], "electronic_energies_of_other_low_spins_over_this_one_eV": {"quartet": {"ωB97M-V": 0.05, "PBE0-D3(BJ)": 0.13, "r²SCAN-D4": 0.39, "B2GP-PLYP-D3(BJ)": 0.28}}, "starts_relaxed": {"by the learned potential": 44, "by DFT": 17}, "in_ωB97X-D3(BJ)": {"parts": [{"part": "Rh", "count": 1, "Hirshfeld_charge_e": -0.27, "Hirshfeld_spin": 0.68}, {"part": "O", "count": 1, "distances_Å": {"Rh–O": 1.711}, "Hirshfeld_charge_e": -0.52, "Hirshfeld_spin": 0.32}, {"part": "H", "count": 1, "distances_Å": {"Rh–H": 1.598}, "Hirshfeld_charge_e": -0.21, "Hirshfeld_spin": 0.0}], "angles_degrees": {"H–Rh–O": [116]}, "zero_point_energy_eV": 0.206, "harmonic_wavenumbers_cm⁻¹": "554 877 1890", "atoms_Å": "Rh 0.000 0.000 0.000; O -0.576 0.008 1.611; H 0.599 -1.391 -0.510"}}], "notes_on_the_results": {"doubts": ["ωB97M-V is 0.52 eV from CCSD(T) for e⁻ + Rh(O)H → RhH⁺ + O⁻ + e⁻ (and over 0.35 eV for 2 more thresholds), so the main value is unsure.", "CCSD(T) is unsure, since its triples move it by 0.79 eV for e⁻ + Rh(O)H → RhH⁺ + O + 2 e⁻ (and over 0.6 eV for 3 more thresholds).", "The quartet of Rh(O)H⁻ lies too close to its doublet to be sure of its spin.", "In the reference determinant of CCSD(T), RhH⁻ is a mixture of spins (⟨S²⟩ is 1.13, against 0.75 for a pure doublet), which makes CCSD(T) and B2GP-PLYP-D3(BJ) less sure.", "In the reference determinant of CCSD(T), RhO⁻ is a mixture of spins (⟨S²⟩ is 2.23, against 2.00 for a pure triplet), which makes CCSD(T) less sure."]}, "run_times": ["search over shapes, conformers and spins, with the learned potential OrbMol-v2, 3 runs (2 to 3 atoms): 12 to 14 s each on 4 vCPUs (AMD EPYC).", "ωB97X-D3(BJ) relaxations of a neutral species, with its vibrations, and its single points in four functionals and with spin–orbit coupling, and its ions at that structure, its Hartree–Fock orbitals and its dipole in small fields, in PySCF, 5 runs (1 to 3 atoms): 6 to 331 s each on 4 vCPUs (AMD EPYC, Intel Xeon).", "CCSD(T) in a quadruple-zeta basis, in PySCF, 6 runs (2 to 3 atoms): 45 to 628 s each on 8 vCPUs (AMD EPYC, Intel Xeon).", "search over the ions' shapes, conformers and spins, with the learned potential OrbMol-v2 (3 atoms): 22 s on 4 vCPUs (AMD EPYC).", "ωB97X-D3(BJ) relaxations of a cation, with its vibrations, and its single points in four functionals and with spin–orbit coupling, in PySCF, 5 runs (1 to 3 atoms): 4 to 338 s each on 4 vCPUs (AMD EPYC).", "ωB97X-D3(BJ) relaxations of an anion, with its vibrations, and its single points in four functionals and with spin–orbit coupling, in PySCF, 5 runs (1 to 3 atoms): 4 to 324 s each on 4 vCPUs (AMD EPYC).", "CCSD(T) in a quadruple-zeta basis, in PySCF, 9 runs (1 to 2 atoms): 4 to 75 s each on 4 vCPUs (AMD EPYC)."]}